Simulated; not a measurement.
{"formula": "GaP", "space_group": "P4_2/mnm", "property": "electric field gradients and quadrupole couplings", "method": {"name": "r²SCAN", "program": "dft", "known_error": "In our tests on 74 crystals, 83 quadrupole couplings of various elements lay typically 10% from the measured ones, and within 25% four times in five, though small ones can be far off."}, "notes": ["The gradients are for atoms at rest. Vzz is the tensor's principal value of largest size. A coupling is the size of eQVzz/h, for the isotope's tabulated quadrupole moment Q (Stone, IAEA, INDC(NDS)-0833, 2021).", "The remaining notes are on the crystal's structure and ground state.", "The gap in r²SCAN is typically 20 to 30% too narrow, by our tests."], "values": {"sites": {"Ga": {"Vzz_1e21_V_per_m2": 2.89, "asymmetry": 0.23, "Vzz_axis": "at right angles to c", "isotope": "69Ga", "quadrupole_coupling_size_MHz": 11.9, "highest_NQR_line_MHz": 6.02}, "P": {"Vzz_1e21_V_per_m2": 0.102, "asymmetry": 0.06}}}, "structure": {"cell": {"a": 6.655, "c": 3.859}, "sites": [["Ga", "4f", 0.1758, 0.1758, 0], ["P", "4g", 0.1832, 0.8168, 0]], "relaxed_in": "r²SCAN", "starting_structure": "a calculated one from the Alexandria database"}, "ground_state": {"method": "r²SCAN", "program": "dft", "energy_above_hull_meV_per_atom": 91, "magnetic_order": "none"}, "notes_on_the_results": {"notes": ["By Löwdin's projections, Ga's p orbital along the axis of Vzz holds 0.59 electrons, and the two across it 0.62 each on average. These counts move charge from anions to cations, so they compare only between sites with like neighbours, and to about 0.03 electron. In our tests an imbalance of under 0.2 electron followed the gradient poorly.", "The remaining notes are on the crystal's structure and ground state.", "The crystal lies 91 meV per atom above another structure of this formula, a measured one (COD 9008846) in space group F-43m."]}, "run_times": {"this_property": ["r²SCAN single point with electric field gradients (8 atoms, 216 k-points): 7 s on 4 vCPUs (AMD EPYC).", "r²SCAN single point (8 atoms, 216 k-points): 9 s on 4 vCPUs (AMD EPYC).", "Together these used 64 vCPU-seconds."]}}